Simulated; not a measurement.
{"formula": "Ba2ZnGe2O7", "space_group": "P-42_1m", "property": "band gap under pressure", "method": {"name": "r²SCAN, from cells of slightly less and more volume with the shape and atoms relaxed, at 0 K", "program": "dft", "known_error": "In our tests of r²SCAN on nine mostly stiff crystals without moments, the gap's dE/d ln V was on average 1.0 eV from the measured one and its dE/dP 7 meV per GPa, though a soft crystal's error per GPa can be many times that."}, "notes": ["The remaining notes are on the crystal's structure and ground state.", "The gap in r²SCAN is typically 20 to 30% too narrow, by our tests."], "values": {"gap_slope_with_pressure_meV_per_GPa": 43.8, "gap_slope_with_log_volume_eV": -3.66, "least_direct_gap_slope_with_log_volume_eV": -2.79, "hydrostatic_bulk_modulus_GPa": 83.6}, "structure": {"cell": {"a": 8.364, "c": 5.574}, "sites": [["Ba", "4e", 0.1652, 0.6652, 0.4924], ["Zn", "2a", 0, 0, 0], ["Ge", "4e", 0.3587, 0.8587, 0.0387], ["O", "2c", 0, 0.5, 0.8421], ["O", "4e", 0.3614, 0.8614, 0.7295], ["O", "8f", 0.0798, 0.183, 0.8134]], "relaxed_in": "r²SCAN", "starting_structure": "a calculated one from the Materials Project"}, "ground_state": {"method": "r²SCAN", "program": "dft", "energy_above_hull_meV_per_atom": 0, "band_gap_eV": 3.78, "magnetic_order": "none"}, "notes_on_the_results": {"notes": ["With 2% less and more volume (steps of 0.02 in ln V), and the shape and atoms relaxed, the pressure changes by +1.74 and −1.60 GPa, which is a bulk modulus of 83.6 GPa. Each 1% of volume changes a by 0.32% and c by 0.37%.", "The r²SCAN gap changes by +73 meV when squeezed and by −74 meV when stretched, so dE/d ln V is −3.66 eV and dE/dP is 43.8 meV per GPa.", "The least direct gap changes by +53 meV when squeezed and by −58 meV when stretched, so its dE/d ln V is −2.79 eV and its dE/dP is 33.3 meV per GPa."]}, "run_times": {"this_property": ["r²SCAN relaxation in a fixed cell, 5 runs (24 atoms, 175 k-points): from 22 s (2 steps) to 38 s (5 steps) on 16 vCPUs (AMD EPYC), summing to 2.3 min.", "r²SCAN single point with band energies, 3 runs (24 atoms, 24 k-points, bands at 31 k-points): 11 to 14 s each on 16 vCPUs (AMD EPYC), summing to 38 s.", "Together these used 47 vCPU-minutes."]}}